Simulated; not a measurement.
{"formula": "C13H11ClN2O2", "space_group": "P-1", "property": "refractive index and optical absorption", "method": {"name": "r²SCAN+rVV10 by independent particles, moved to HSE06's gap, without excitons, local fields, phonons or spin–orbit coupling", "program": "dft", "known_error": "In our tests on three crystals of molecules or rare-gas atoms the refractive index was 6 to 9% too high, partly because their relaxed cells are denser than the measured ones."}, "notes": ["Local fields, which are strong in a molecule or a molecular ion, would lower the index most along its bonds, and can halve the birefringence, though they hardly changed a carbonate's.", "The onsets rest on HSE06's gap, which is too narrow in such crystals, and leave out excitons, which lower a real edge and so take back much of that error, or reverse it. In our two tests, that gap lay 0.3 and 0.4 eV above the measured edge of absorption.", "Coordinates of k are in the reciprocal axes of the conventional cell.", "The remaining notes are on the crystal's structure and ground state.", "A measured crystal that otherwise matches it is reported with a distortion to a lower symmetry, which the calculated one lacks."], "caution": "The crystal's structure or ground state is in some doubt; see the notes after the results.", "values": {"refractive_index_at_long_wavelengths": 1.94, "electronic_permittivity": 3.77, "refractive_index_at_589_nm": 2.11, "refractive_index_at_589_nm_by_polarisation": {"at 44° from c": 1.58, "at 36° from b": 2.06, "at 44° from a": 2.58}, "birefringence_at_long_wavelengths": 0.735, "birefringence_at_589_nm": 1.001, "abbe_number": null, "onset_of_direct_absorption_at_1_per_μm_eV": 2.53, "onset_above_band_gap_eV": 0.03, "onset_of_direct_absorption_at_10_per_μm_eV": 3.03, "direct_absorption_at_589_nm_per_μm": 0, "efficiency_of_an_ideal_solar_cell_0.5_μm_thick_by_direct_absorption_percent": 11.5}, "structure": {"cell": {"a": 4.682, "b": 8.23, "c": 15.82, "alpha": 75.84, "beta": 85.07, "gamma": 80.47}, "sites": [["C", "2i", 0.0067, 0.1387, 0.384], ["C", "2i", 0.0436, 0.8977, 0.1263], ["C", "2i", 0.0599, 0.4178, 0.8801], ["C", "2i", 0.1014, 0.4655, 0.3718], ["C", "2i", 0.1019, 0.6068, 0.5698], ["C", "2i", 0.1423, 0.6609, 0.0617], ["C", "2i", 0.1602, 0.1772, 0.8149], ["C", "2i", 0.1989, 0.82, 0.0644], ["C", "2i", 0.2137, 0.2052, 0.3244], ["C", "2i", 0.2147, 0.3379, 0.8174], ["C", "2i", 0.2656, 0.3714, 0.3164], ["C", "2i", 0.4276, 0.4124, 0.754], ["C", "2i", 0.4795, 0.439, 0.2514], ["H", "2i", 0.0469, 0.9878, 0.6076], ["H", "2i", 0.0923, 0.5445, 0.8815], ["H", "2i", 0.1231, 0.5958, 0.3687], ["H", "2i", 0.2394, 0.5395, 0.5271], ["H", "2i", 0.2605, 0.5974, 0.0139], ["H", "2i", 0.2712, 0.1144, 0.7659], ["H", "2i", 0.3031, 0.8117, 0.5182], ["H", "2i", 0.3394, 0.1264, 0.2847], ["H", "2i", 0.3576, 0.8822, 0.0199], ["H", "2i", 0.4337, 0.6398, 0.7934], ["H", "2i", 0.4894, 0.6622, 0.2933], ["O", "2i", 0.0902, 0.8508, 0.8312], ["O", "2i", 0.3106, 0.1199, 0.0914], ["N", "2i", 0.0922, 0.0669, 0.1291], ["N", "2i", 0.1459, 0.7657, 0.5653], ["Cl", "2i", 0.4117, 0.1881, 0.5862]], "relaxed_in": "r²SCAN+rVV10", "starting_structure": "a measured one from the Crystallography Open Database"}, "ground_state": {"method": "r²SCAN+rVV10", "program": "dft", "energy_above_hull_meV_per_atom": 335, "magnetic_order": "none"}, "notes_on_the_results": {"notes": ["Every transition is moved up by 0.70 eV, which makes the least direct gap 2.53 eV, as in HSE06. The band gap in HSE06 is 2.50 eV, and without phonons nothing is absorbed between the two.", "The transition across r²SCAN+rVV10's least direct gap, at a point near k = (0.49, 0.28, 0.08), is weak: its Kane energy 2|p|²/m is 0.26 eV, as a mean over polarisations. That is summed over the 2 transitions within about 0.03 eV of the lowest. The first transition at that point whose mean Kane energy is 1 eV or more lies 0.51 eV higher.", "Some polarisation reaches 1 per μm at 2.53 eV, and at 2.82 eV all of them do, a spread of 0.29 eV. The first polarisation lies at 28° from a and the last at 42° from c, 83° apart.", "Up to 10 eV, the mean ε₂, smoothed by 0.1 eV, has 6 peaks, of which the lowest in energy and the most prominent are 0.86 at 2.7 eV, 4.1 at 3.3 eV, 4.4 at 4.2 eV and 2.1 at 6.4 eV.", "The mean index rises by 0.3917 from 656 to 486 nm, for an Abbe number of 2.8, which doesn't count, since the crystal absorbs at or near those wavelengths.", "Sunlight (AM1.5G) offers 6.2 mA/cm² above the band gap of 2.50 eV, of which a film 500 nm thick on a mirror, with no reflection at its front, absorbs 5.7. With only the radiative loss of a perfect absorber with that gap, a film's efficiency would be 11.5%.", "The remaining notes are on the crystal's structure and ground state.", "The crystal's relaxation began in space group P1 with 58 atoms in the primitive cell, and ended within 0.03 Å of the higher symmetry of space group P-1.", "In our tests on crystals of molecules, so narrow a gap in r²SCAN+rVV10 was typically 25 to 40% narrower than HSE06's, which may itself be too narrow."]}, "run_times": {"this_property": ["HSE06 single point with band energies (58 atoms, 24 k-points, bands at 7 k-points): 74 s on 32 vCPUs (Intel Xeon).", "r²SCAN+rVV10 single point with independent-particle optics (58 atoms, 30 k-points, 233 bands, k·p interpolation between the k-points): 95 s on 16 vCPUs (Intel Xeon).", "r²SCAN+rVV10 single point with independent-particle optics (58 atoms, 30 k-points, 1 k-point for the optics, 76 empty bands): 51 s on 16 vCPUs (Intel Xeon).", "Together these used 78 vCPU-minutes."]}}